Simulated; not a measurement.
{"formula": "BaAgSF", "space_group": "P4/nmm", "property": "point defect", "of": {"defect": "F vacancy"}, "method": {"name": "HSE06 supercell at one k-point, with the atoms held where r²SCAN left them after a search in PBEsol, and corrected for its size", "program": "VASP 6.6.1, with our DFT code for the band gap and the permittivities, and pydefect 0.10.1 for the correction", "known_error": "Seven anion vacancies' levels were 0.5 eV from measured ones on average."}, "notes": ["Charges from +1 to −1 were calculated, in a supercell of 48 atoms whose images lie 9.5 Å apart. There, at one mean-value k-point, away from Γ, VASP relaxed seven defect structures with PBEsol, and then, with r²SCAN, the best at each charge that the defect held. A relaxation stops, often at its first step in the second functional, once it is predicted to gain under 4 meV more in the first or 8 meV in the second, and that gain is counted. One that runs out of steps may have up to 50 meV left. The size correction (after Kumagai and Oba) uses a static permittivity of 12.3 to 17.7 by axis.", "The remaining notes are on the crystal's structure and ground state.", "r²SCAN puts Cu's and Ag's filled d levels too high, so such a compound's gap is typically 0.6 to 1.1 eV too narrow, and can close."], "caution": "Some of these results are doubtful; see the notes after them.", "structure": {"origin_choice": 2, "cell": {"a": 4.245, "c": 9.37}, "sites": [["Ag", "2a", 0.75, 0.25, 0], ["Ba", "2c", 0.25, 0.25, 0.3339], ["S", "2c", 0.25, 0.25, 0.8239], ["F", "2b", 0.75, 0.25, 0.5]], "relaxed_in": "r²SCAN", "starting_structure": "a calculated one from the Materials Project"}, "values": {"host_band_gap_eV": 2.52, "stable_charges": [1, 0], "transition_levels": [{"charges": "+1/0", "above_valence_band_eV": 2.5, "below_conduction_band_eV": 0.02, "kind": "shallow donor"}]}, "ground_state": {"method": "r²SCAN", "program": "our DFT code", "energy_above_hull_meV_per_atom": 0, "magnetic_order": "none"}, "notes_on_the_results": {"notes": ["VASP then ran HSE06 on three of the defect's structures and on the perfect cell, with the atoms held. Those are the states that were stable in r²SCAN or might become so, and the hybrid hasn't tested any other charge. The valence-band top is the perfect cell's highest level, moved by r²SCAN's step from its k-point to the true top, and the gap of 2.5 eV is HSE06's by our DFT code.", "As the Fermi level rises through the gap, the defect's charge goes from +1 to 0. (+1/0) is shallow: no deeper state of its electron was found, and a hydrogen-like model with a calculated band mass of 0.42 free-electron masses binds it by roughly 0.023 eV. No negative state was found to be stable in the gap (though the crossing (+1/−1) lies only 0.06 eV inside the conduction band).", "Counting from the valence-band top, the study from r²SCAN's energies, in the same gap, has (+1/−1) at 2.47 eV.", "At a charge of +1, its 4 nearest Ba (at first 2.63 Å away) move about 0.15 Å outwards, and its 4 nearest F (at first 3.00 Å away) move about 0.15 Å inwards.", "A shallow level's depth isn't the hybrid's own, since the model takes its mass and permittivity from the study in r²SCAN. HSE06 often makes so wide a gap too narrow, by a few tenths of an eV or, in the widest, by over 2 eV, so levels may lie further from one edge or both than is given, and one just inside the true gap may be missed."]}, "run_times": {"this_property": ["Our DFT code, r²SCAN single point (8 atoms, 64 k-points): 4 s on 4 vCPUs (Intel Xeon 6975P-C).", "Our DFT code, HSE06 single point (8 atoms, 64 k-points): 10 s on 16 vCPUs (AMD EPYC).", "Our DFT code, r²SCAN single point with band energies (8 atoms, 147 k-points, bands at 4 k-points): 12 s on 4 vCPUs (Intel Xeon Platinum 8259CL).", "Our DFT code, r²SCAN DFPT Γ-point phonons, permittivity and Born charges with their ground state (8 atoms, 100 k-points, further k-points of its own for the field's response): 27 s on 16 vCPUs (AMD EPYC).", "pydefect, finite-size charge corrections, 8 runs: 2 to 5 s each on 4 vCPUs, summing to 23 s.", "Its runs, timed or not, include those on the perfect crystal, and the semilocal search for the defect's structures."]}}